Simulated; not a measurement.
{"formula": "Cs2NiP2S6", "space_group": "P2_1/c", "property": "magnetic ground state among collinear orders", "method": {"name": "r²SCAN+rVV10", "program": "dft", "known_error": "On insulators without a U in our tests, it told rightly whether a magnet has a net moment or is an antiferromagnet in 124 of 135, missed measured ordered moments by 0.4 μB on average, and gave an order to 9 of 22 that really have none. Its competing phases and elements may have used one too. Put on one zero, their energies agreed within 0.13 meV per atom in nine of ten, but about one magnetic run in fifty ended in another state."}, "notes": ["The moments are spins alone, and a site's is that within a sphere whose radius is about 0.4 of its atom's shortest bond.", "A label such as S1 counts that element's sites, in the structure's order.", "Without a U, the gap in r²SCAN+rVV10 of a compound with moments on an open d shell can be several times too narrow."], "caution": "Some of these results are doubtful; see the notes after them.", "structure": {"cell": {"a": 5.913, "b": 12.642, "c": 9.361, "beta": 125.67}, "sites": [["Cs", "4e", 0.2935, 0.1722, 0.5298], ["Ni", "2a", 0, 0, 0], ["P", "4e", 0.3306, 0.539, 0.3783], ["S", "4e", 0.0196, 0.0689, 0.7619], ["S", "4e", 0.2068, 0.658, 0.4628], ["S", "4e", 0.4827, 0.0757, 0.2386]], "relaxed_in": "r²SCAN+rVV10", "starting_structure": "a measured one from the Crystallography Open Database"}, "values": {"magnetic_order": "antiferromagnetic", "kind_of_order_is_decided_in_this_method": true, "net_moment_μB_per_formula_unit": 0.0, "site_moments_μB": {"Ni": [1.45, -1.45], "S1": [0.05, -0.05], "S2": [0.05, -0.05], "S3": [0.04, -0.04]}, "list_of_orders": [{"order": "the ground state's order (spins opposed in all of the Ni–Ni pairs at 5.91 Å, all at 7.62 Å and none at 7.87 Å)", "energy_meV_per_magnetic_atom": -2.1}, {"order": "spins opposed in all of the Ni–Ni pairs at 5.91 Å, all at 7.62 Å and half at 7.87 Å", "energy_meV_per_magnetic_atom": -1.9}, {"order": "spins opposed in all of the Ni–Ni pairs at 5.91 Å, all at 7.62 Å and all at 7.87 Å", "energy_meV_per_magnetic_atom": -1.7}, {"order": "spins opposed in none of the Ni–Ni pairs at 5.91 Å, all at 7.62 Å and half at 7.87 Å", "energy_meV_per_magnetic_atom": -1.5}, {"order": "parallel spins", "energy_meV_per_magnetic_atom": 0}]}, "ground_state": {"method": "r²SCAN+rVV10", "program": "dft", "energy_above_hull_meV_per_atom": 0}, "notes_on_the_results": {"notes": ["By their coarse meshes of k-points, the list's energies can be several meV off.", "Spins are opposed in all of the Ni–Ni pairs at 5.91 Å and in all at 7.62 Å. The spins form alternating (100) layers, 4.8 Å apart.", "This is the lowest state found from nine collinear starts. The list's distances and energies, per Ni, are from rougher runs with fewer k-points, on the structure relaxed from parallel spins. With the full k-points, and relaxed only where that promised a gain, this state lies 2.0 meV per Ni below parallel spins. Relaxing this order promised next to no gain, so its structure is the one to which the parallel start relaxed. The list leaves out further states, from −1.0 up."]}}